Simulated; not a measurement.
{"formula": "C15H19NO3", "space_group": "P2_1", "property": "spin–orbit splittings at the band edges", "method": {"name": "r²SCAN with spin–orbit coupling", "program": "dft", "known_error": "In our tests on 11 semiconductors with no atom heavier than tellurium, r²SCAN's split-off energies were typically 5% under the measured ones (in Carrier and Wei, arXiv:cond-mat/0403409), while its gaps are usually too narrow, and its spin splittings have had only one test against measurement (Sakano et al., arXiv:1205.3005)."}, "notes": ["The bands, and so the gap, were made self-consistent with spin–orbit coupling, with no atom moved.", "Coordinates of k are in the reciprocal axes of the conventional cell.", "The remaining notes are on the crystal's structure and ground state.", "In a crystal of molecules, the gap in r²SCAN+rVV10 was typically 35 to 45% narrower than by G₀W₀ in our tests."], "structure": {"cell": {"a": 7.505, "b": 9.201, "c": 9.501, "beta": 106.95}, "sites": [["C", "2a", 0.0242, 0, 0.1319], ["C", "2a", 0.012, 0.3717, 0.653], ["C", "2a", 0.0582, 0.5286, 0.0322], ["C", "2a", 0.1456, 0.2871, 0.5918], ["C", "2a", 0.1683, 0.7854, 0.3726], ["C", "2a", 0.1911, 0.3359, 0.4677], ["C", "2a", 0.2226, 0.1568, 0.6574], ["C", "2a", 0.2546, 0.7458, 0.8722], ["C", "2a", 0.2596, 0.5765, 0.0706], ["C", "2a", 0.2846, 0.4685, 0.841], ["C", "2a", 0.292, 0.6218, 0.7814], ["C", "2a", 0.3143, 0.2577, 0.4116], ["C", "2a", 0.3457, 0.0788, 0.6021], ["C", "2a", 0.3713, 0.4703, 0.0067], ["C", "2a", 0.3931, 0.1296, 0.4798], ["H", "2a", 0.0235, 0.1118, 0.9324], ["H", "2a", 0.022, 0.9739, 0.4096], ["H", "2a", 0.051, 0.1032, 0.1939], ["H", "2a", 0.0492, 0.4305, 0.0945], ["H", "2a", 0.14, 0.68, 0.3181], ["H", "2a", 0.1587, 0.9474, 0.1486], ["H", "2a", 0.1279, 0.4352, 0.4139], ["H", "2a", 0.1871, 0.1153, 0.7525], ["H", "2a", 0.2282, 0.7676, 0.4904], ["H", "2a", 0.199, 0.6348, 0.67], ["H", "2a", 0.2735, 0.8414, 0.3345], ["H", "2a", 0.251, 0.2872, -0.0012], ["H", "2a", 0.3213, 0.5872, 0.1891], ["H", "2a", 0.347, 0.2964, 0.314], ["H", "2a", 0.3658, 0.3957, 0.7931], ["H", "2a", 0.4012, 0.9769, 0.654], ["H", "2a", 0.4333, 0.6434, 0.776], ["H", "2a", 0.4897, 0.068, 0.4375], ["H", "2a", 0.5177, 0.5028, 0.0354], ["O", "2a", 0.2218, 0.8675, 0.8233], ["O", "2a", 0.2683, 0.7232, 0.015], ["O", "2a", 0.3633, 0.3292, 0.0653], ["N", "2a", 0.0966, 0.4048, 0.8113]], "relaxed_in": "r²SCAN+rVV10", "starting_structure": "a measured one from the Crystallography Open Database"}, "values": {"r²SCAN_gap_without_the_coupling_eV": 4.33, "r²SCAN_gap_with_the_coupling_eV": 4.33, "valence_top_at": "zone-boundary point k = (0.5, 0, −0.5)", "conduction_bottom_at": "zone-boundary point k = (0.5, 0, 0)", "valence_spin_splitting_meV": 0, "valence_spin_splitting_coefficient_α_eV_Å": "under 0.05", "conduction_spin_splitting_meV": 0, "conduction_spin_splitting_coefficient_α_eV_Å": "under 0.05"}, "ground_state": {"method": "r²SCAN+rVV10", "program": "dft", "energy_above_hull_meV_per_atom": 164, "magnetic_order": "none"}, "notes_on_the_results": {"notes": ["Without the coupling, neither edge is a threefold level that lies clear of the other bands, so no split-off energy is given.", "Spins at the valence edge: the band's two branches lie within 1 meV of each other. Near the zone-boundary point k = (0.5, 0, −0.5) they have no splitting that is linear in k, or one with a coefficient under 0.05 eV Å.", "Spins at the conduction edge: the band's two branches lie within 1 meV of each other. Near the zone-boundary point k = (0.5, 0, 0) they have no splitting that is linear in k, or one with a coefficient under 0.05 eV Å.", "The remaining notes are on the crystal's structure and ground state.", "Its volume ends 5% smaller than in the measured structure from which it began. The calculation leaves out thermal and zero-point expansion."]}, "run_times": {"this_property": ["r²SCAN single point, 2 runs (76 atoms): 19 s (20 k-points) and 39 s (60 k-points) on 16 vCPUs (Intel Xeon).", "r²SCAN single point with band energies, 3 runs (76 atoms, 20 k-points): from 18 s (bands at 31 k-points) to 31 s (bands at 70 k-points) on 16 vCPUs, summing to 69 s.", "r²SCAN+SOC single point with band energies (76 atoms, 20 k-points, with a search for the band edges over many further k-points): 3.0 min on 16 vCPUs (Intel Xeon).", "Together these used 83 vCPU-minutes."]}}